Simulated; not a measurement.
{"formula": "Tl2FeTiO6", "space_group": "R3", "property": "electric field gradients and quadrupole couplings", "method": {"name": "r²SCAN+U (U = 2.5 eV on Fe and 1.4 eV on Ti)", "program": "dft", "known_error": "In our tests on 74 crystals, none a known magnet or with a U, 83 quadrupole couplings lay typically 10% from the measured ones, but small ones can be far off, and in four salts with nearly degenerate d orbitals Fe's Mössbauer splittings were mostly 1.6 to 3 times too large."}, "notes": ["The gradients are for atoms at rest. Vzz is the tensor's principal value of largest size. A coupling is the size of eQVzz/h, for the isotope's tabulated quadrupole moment Q (Stone, IAEA, INDC(NDS)-0833, 2021). A site's number counts its element's sites in the structure's order.", "Spin–orbit coupling is left out, which can move the gradients at and beside Tl. In our tests it moved some heavy elements' by next to nothing, and Bi's in Bi₂Se₃ by over half.", "We haven't compared a gradient at Tl1 and Tl2 with measurement, so the known error doesn't cover it.", "The gradients are those of the magnetic state, whose order, uneven filling of the orbitals or slight distortion can give a site a gradient or an asymmetry that the structure's symmetry forbids. Where it makes a site's atoms differ, the largest is given. An NQR line leaves out the hyperfine field of that order, which would split it.", "The remaining notes are on the crystal's structure and ground state.", "r²SCAN+U can choose the wrong magnetic order, or give one to a crystal that really has none."], "caution": "The crystal's structure or ground state is in some doubt; see the notes after the results.", "values": {"sites": {"Tl1": {"Vzz_1e21_V_per_m2": 31.7, "asymmetry": 0.0}, "Tl2": {"Vzz_1e21_V_per_m2": 15.0, "asymmetry": 0.0}, "Fe": {"Vzz_1e21_V_per_m2": 0.77, "asymmetry": 0.0}, "Ti": {"Vzz_1e21_V_per_m2": 1.36, "asymmetry": 0.0, "Vzz_axis": "along c", "isotope": "49Ti", "quadrupole_coupling_size_MHz": 8.1, "highest_NQR_line_MHz": 1.74}, "O1": {"Vzz_1e21_V_per_m2": 5.89, "asymmetry": 0.69, "isotope": "17O", "quadrupole_coupling_size_MHz": 3.65, "highest_NQR_line_MHz": 1.02}, "O2": {"Vzz_1e21_V_per_m2": -1.97, "asymmetry": 0.6, "isotope": "17O", "quadrupole_coupling_size_MHz": 1.22, "highest_NQR_line_MHz": 0.344}}}, "structure": {"cell": {"a": 5.471, "c": 13.814}, "sites": [["Tl", "3a", 0, 0, 0], ["Tl", "3a", 0, 0, 0.4952], ["Fe", "3a", 0, 0, 0.2341], ["Ti", "3a", 0, 0, 0.7372], ["O", "9b", 0.0669, 0.7234, 0.3079], ["O", "9b", 0.0979, 0.3358, 0.8057]], "relaxed_in": "r²SCAN+U (U = 2.5 eV on Fe and 1.4 eV on Ti)", "starting_structure": "a calculated one from the Alexandria database"}, "ground_state": {"method": "r²SCAN+U", "program": "dft", "energy_above_hull_meV_per_atom": 128, "magnetic_order": "antiferromagnetic"}, "notes_on_the_results": {"notes": ["At Tl1, Tl2, Fe, O1 and O2, a coarser mesh of k-points may change the gradient by up to a quarter, or by 0.04 × 10²¹ V/m² where it is small.", "The remaining notes are on the crystal's structure and ground state.", "The electrons with a U may settle in several states, and this is the lowest that a search found in this cell.", "The crystal comes out as a metal with its U, which suits insulators: a U favours moments, and an order of charges or orbitals that would open a gap can be missed."]}, "run_times": {"this_property": ["r²SCAN+U single point with electric field gradients, 2 runs (20 atoms, spin-polarised): 41 s (400 k-points) and 42 s (864 k-points) on 16 vCPUs."]}}